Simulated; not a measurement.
{"formula": "ZrCu3Zn2", "space_group": "P6_3/mmc", "property": "Bader charges", "method": {"name": "r²SCAN, with Bader's analysis of the density", "program": "our DFT code", "known_error": "In our tests on over 100 crystals, our DFT code's and VASP's mean charges of an element differed by 0.01 e in the median, and by about 0.3 e at most, in perchlorates, where our DFT code's match a calculation with all the electrons."}, "notes": ["Sites are numbered by element in the order of the structure's list, and are given only where an element's atoms differ by 0.05 e or more.", "A Bader charge is not an oxidation state: in a salt it's usually smaller, and in an alloy it also counts how the atoms share the space.", "Our own script averages the atoms' charges, and gives any maximum of the density on a bond between two like atoms of a non-metal or metalloid to those atoms.", "Electrons between the atoms, as in an electride, count as an atom's unless the density has a maximum there."], "structure": {"cell": {"a": 4.134, "c": 11.541}, "sites": [["Zr", "2b", 0, 0, 0.25], ["Cu", "2a", 0, 0, 0], ["Cu", "4f", "1/3", "2/3", 0.137], ["Zn", "4f", "1/3", "2/3", 0.5802]], "relaxed_in": "r²SCAN", "starting_structure": "a calculated one from the Alexandria database"}, "values": {"mean_charges_e": {"Zr": 1.61, "Cu": -0.52, "Zn": -0.02}, "charges_of_unlike_sites_e": {"Cu1": -0.32, "Cu2": -0.63}, "mean_basin_volumes_Å3": {"Zr": 14.4, "Cu": 14.4, "Zn": 13.8}}, "ground_state": {"method": "r²SCAN", "program": "our DFT code", "energy_above_hull_meV_per_atom": 38, "magnetic_order": "none"}, "run_times": {"this_property": ["Our DFT code, r²SCAN single point with Bader charges (12 atoms, 720 k-points): 58 s on 4 vCPUs (Intel Xeon)."]}}